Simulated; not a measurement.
{"material": "amorphous Zr₈₄Ti₁₁Hf₅ oxide", "family": "amorphous high-κ oxides", "design": {"base": "Zr", "second": "Hf", "second_percent": 5, "third": "Ti", "third_percent": 11, "fourth": null, "fourth_percent": 0, "nitrogen": 0}, "nominal_atomic_percent": {"Hf": 1.67, "O": 66.67, "Ti": 3.67, "Zr": 28.0}, "method": "One cell of this glass, which learned potentials quenched from the melt and DFT then relaxed. One cell's values scatter about the glass's. Springs kept the hot anions from pairing. So fast a quench leaves more disorder than a real glass has, and the composition may really crystallise or unmix. VASP then calculated the cells in r²SCAN+rVV10 at one k-point, without spin. A cell counts as relaxed if no force is over 0.15 eV/Å. A learned potential proposes how the ions follow a strain or a field, and directions in which it slides are pinned. That can leave one cell's modulus a fifth too high. The moduli are Voigt's averages, an upper bound. Neighbours are counted within 1.32 times the cation's usual distance to its three nearest anions, and their means are over the cations. The mean bond length averages each kind of bond's median. The formation energy is from the elements' crystals and molecules, whose runs had their own cutoff and k-meshes, with no correction. The electrons' responses are plain r²SCAN's. The spectrum is of independent electrons on a finer mesh, with the empty bands raised by HSE06's shift. Tauc's line is fitted where α is 30,000 to 200,000 per cm, and no gap is given where it ends well below the cells' lowest transitions. The index is at 633 nm, from ε∞ in a finite field, with that spectrum's dispersion.", "check_against_measurements": {"summary": "Against measurements on dense films and bulk glasses of oxides and oxynitrides, this method's mean error, and its root-mean-square error in a change, were: density 1% low and 5% (45 cases); Young's modulus 18% low and 21% (29 cases); index 1% high and 3% (34 cases); dielectric constant κ 3% low and 37% (76 cases); Tauc gap 13% low and 23% (31 cases, and 1 with no value). Over amorphous materials of all sorts, they were 1% high and 2% for 50 bond lengths, and 1% high and 13% for 53 coordination numbers. No formation energy or thermal conductivity was compared.", "properties": {"density": {"bar": "met", "least_change_taken_as_resolved": "12%"}, "Young's modulus": {"bar": "missed, with an error in a change of 21% (23% among films), against a bar of 11% and 64% for predicting no change", "least_change_taken_as_resolved": "26%"}, "refractive index": {"bar": "missed, with an error in a change of 4.1% among films, against a bar of 3.5% and 19% for predicting no change", "least_change_taken_as_resolved": "7%"}, "dielectric constant κ": {"bar": "missed, with an error in a change of 37% (45% among films), against a bar of 15% and 90% for predicting no change", "least_change_taken_as_resolved": "57%"}, "Tauc gap": {"bar": "missed, with an error in a change of 23%, against a bar of 9% and 39% for predicting no change", "least_change_taken_as_resolved": "26%"}, "mean bond length": {"bar": "missed, with an error in a change of 2.7% among films, against a bar of 2% and 22% for predicting no change", "least_change_taken_as_resolved": "4%"}, "mean coordination number": {"bar": "missed, with an error in a change of 13% (15% among films), against a bar of 10% and 69% for predicting no change", "least_change_taken_as_resolved": "17%"}}}, "known_limit": "In the comparison with measurements, five of nine films with much La or Zr had a calculated κ of 1.6 to 1.8 times the measured one, though two of LaLuO₃ had a third too little. So a rise in κ that comes from adding either may not be real.", "atoms_in_the_cell": {"Hf": 2, "O": 66, "Ti": 3, "Zr": 28}, "density_g_per_cm3": 5.564, "youngs_modulus_gpa": 125.799, "mean_coordination": 6.485, "mean_bond_length_angstrom": 2.113, "formation_energy_ev_per_atom": -3.636, "static_dielectric_constant": 22.525, "refractive_index": 2.189, "tauc_gap_ev": 4.582, "bulk_modulus_gpa": 121.6, "shear_modulus_gpa": 47.379, "electronic_dielectric_constant": 4.622, "hse06_gap_between_levels_at_gamma_ev": 4.4, "failures": [], "structure_from_the_learned_potential": {"cubic_cell_side_angstrom": 10.73, "positions_angstrom": {"Hf": [[5.701, 9.172, 9.107], [8.161, 10.557, 4.977]], "O": [[3.091, 10.061, 1.271], [0.598, 8.367, 3.006], [6.481, 4.733, 5.275], [3.105, 5.364, 2.993], [9.976, 4.151, 8.808], [7.761, 3.063, 7.014], [10.108, 1.302, 8.476], [3.694, 2.974, 4.5], [9.627, 7.665, 0.706], [0.421, 3.646, 2.575], [8.805, 1.457, 3.918], [6.767, 2.765, 9.259], [5.774, 7.12, 4.872], [8.406, 8.501, 5.708], [5.504, 3.035, 0.789], [5.049, 10.304, 7.428], [1.336, 4.414, 10.358], [5.471, 0.682, 2.335], [2.801, 2.402, 1.47], [6.351, 8.03, 7.395], [3.86, 7.596, 6.938], [6.376, 9.588, 4.309], [7.94, 6.22, 2.163], [4.59, 2.11, 6.979], [7.79, 8.656, 9.417], [2.008, 9.896, 7.358], [10.464, 6.995, 6.768], [3.961, 10.672, 4.871], [9.681, 3.997, 5.483], [9.439, 4.847, 0.751], [6.963, 5.152, 10.52], [1.673, 8.006, 5.365], [1.411, 4.633, 6.878], [7.746, 5.862, 7.198], [10.08, 9.313, 8.08], [8.151, 0.198, 6.986], [5.457, 4.802, 8.247], [3.979, 5.154, 5.854], [1.718, 1.746, 6.947], [0.859, 9.579, 0.189], [5.657, 9.927, 0.3], [0.748, 5.889, 4.296], [8.645, 3.874, 3.053], [6.251, 7.995, 1.918], [6.163, 3.164, 3.395], [8.922, 6.414, 9.303], [0.247, 0.514, 2.286], [0.936, 6.11, 1.583], [1.529, 7.341, 9.431], [5.545, 5.444, 2.202], [7.955, 2.272, 1.069], [3.841, 8.337, 3.717], [3.354, 7.579, 1.224], [8.808, 9.187, 3.317], [6.646, 1.398, 5.332], [8.831, 10.555, 0.531], [9.126, 6.626, 4.24], [0.138, 2.141, 0.272], [2.957, 3.213, 8.628], [4.654, 1.4, 9.634], [10.306, 10.263, 5.304], [3.55, 9.274, 9.362], [3.825, 5.039, 0.142], [5.606, 7.324, 10.171], [6.956, 0.269, 9.208], [1.905, 0.987, 9.565]], "Ti": [[4.749, 6.422, 0.818], [0.05, 5.285, 5.915], [2.408, 8.648, 10.611]], "Zr": [[10.365, 8.194, 4.851], [4.83, 9.473, 2.164], [6.556, 1.492, 7.536], [7.134, 4.13, 1.597], [7.849, 3.212, 4.916], [8.945, 10.52, 9.281], [10.688, 5.903, 10.327], [5.693, 6.092, 6.751], [4.794, 8.976, 5.578], [10.072, 9.417, 1.666], [0.802, 2.816, 9.157], [1.744, 0.831, 0.876], [0.293, 0.211, 7.015], [7.356, 7.627, 3.695], [7.717, 7.057, 0.213], [9.961, 5.467, 2.701], [1.966, 7.899, 7.392], [2.111, 4.25, 1.544], [7.968, 4.415, 8.642], [4.853, 4.679, 4.007], [9.753, 2.184, 2.094], [6.278, 1.201, 0.335], [4.744, 3.566, 9.669], [3.054, 3.477, 6.514], [4.989, 1.447, 4.149], [3.36, 0.752, 8.163], [8.492, 7.737, 7.628], [2.219, 7.191, 3.354]]}}, "structure_relaxed_by_dft": {"cubic_cell_side_angstrom": 10.705, "positions_angstrom": {"Hf": [[5.677, 9.151, 9.082], [8.137, 10.515, 4.959]], "O": [[3.083, 10.033, 1.273], [0.588, 8.341, 2.983], [6.478, 4.723, 5.271], [3.093, 5.352, 2.996], [9.954, 4.143, 8.764], [7.737, 3.055, 6.998], [10.097, 1.292, 8.482], [3.668, 2.99, 4.484], [9.617, 7.639, 0.702], [0.432, 3.647, 2.59], [8.789, 1.443, 3.916], [6.769, 2.745, 9.252], [5.728, 7.079, 4.849], [8.379, 8.474, 5.685], [5.491, 3.025, 0.788], [5.033, 10.279, 7.395], [1.336, 4.401, 10.336], [5.482, 0.684, 2.335], [2.818, 2.388, 1.481], [6.343, 8.018, 7.377], [3.852, 7.583, 6.951], [6.356, 9.54, 4.292], [7.933, 6.201, 2.16], [4.579, 2.111, 6.941], [7.771, 8.639, 9.4], [1.985, 9.877, 7.332], [10.462, 6.995, 6.762], [3.947, 10.65, 4.825], [9.671, 3.964, 5.461], [9.415, 4.821, 0.749], [6.931, 5.157, 10.509], [1.697, 7.989, 5.341], [1.401, 4.639, 6.865], [7.753, 5.853, 7.158], [10.06, 9.289, 8.056], [8.168, 0.2, 6.97], [5.497, 4.792, 8.246], [3.977, 5.144, 5.866], [1.701, 1.748, 6.926], [0.846, 9.574, 0.175], [5.638, 9.895, 0.297], [0.735, 5.901, 4.302], [8.629, 3.865, 3.054], [6.238, 7.96, 1.902], [6.145, 3.16, 3.389], [8.89, 6.393, 9.285], [0.25, 0.503, 2.29], [0.945, 6.096, 1.573], [1.518, 7.322, 9.416], [5.526, 5.436, 2.202], [7.938, 2.273, 1.082], [3.838, 8.323, 3.694], [3.332, 7.553, 1.216], [8.772, 9.148, 3.299], [6.629, 1.37, 5.322], [8.779, 10.537, 0.546], [9.093, 6.584, 4.256], [0.138, 2.143, 0.284], [2.954, 3.217, 8.597], [4.66, 1.39, 9.588], [10.284, 10.213, 5.273], [3.527, 9.267, 9.339], [3.815, 5.021, 0.134], [5.574, 7.313, 10.131], [6.937, 0.255, 9.179], [1.915, 1.0, 9.551]], "Ti": [[4.734, 6.408, 0.811], [0.033, 5.276, 5.911], [2.396, 8.633, 10.593]], "Zr": [[10.344, 8.158, 4.825], [4.837, 9.462, 2.165], [6.529, 1.479, 7.518], [7.117, 4.13, 1.604], [7.832, 3.193, 4.906], [8.927, 10.499, 9.262], [10.664, 5.901, 10.303], [5.684, 6.087, 6.748], [4.761, 8.951, 5.556], [10.042, 9.401, 1.667], [0.804, 2.822, 9.126], [1.74, 0.833, 0.881], [0.274, 0.225, 6.978], [7.333, 7.585, 3.695], [7.689, 7.055, 0.217], [9.945, 5.455, 2.692], [1.944, 7.873, 7.38], [2.114, 4.235, 1.537], [7.94, 4.409, 8.618], [4.846, 4.691, 4.013], [9.732, 2.186, 2.095], [6.28, 1.197, 0.336], [4.741, 3.551, 9.645], [3.033, 3.464, 6.486], [4.967, 1.468, 4.136], [3.343, 0.747, 8.135], [8.48, 7.723, 7.61], [2.219, 7.178, 3.341]]}}, "run_times": ["melt and quench on the learned potential PET-MAD-S 1.6 (with VASP's single points, to correct its pressure), 6 runs (99 to 102 atoms): 6,839 to 10,862 s each on 4 vCPUs (AMD EPYC).", "r²SCAN+rVV10 relaxation in VASP, 6 runs (99 to 102 atoms): 429 to 1,232 s each on 16 vCPUs (AMD EPYC).", "r²SCAN response to a field in VASP, 4 runs (99 to 102 atoms): 1,987 to 3,108 s each on 16 vCPUs (AMD EPYC, Intel Xeon).", "r²SCAN+rVV10 force constants in VASP, 4 runs (99 to 102 atoms): 412 to 1,106 s each on 16 vCPUs (AMD EPYC).", "r²SCAN+rVV10 elastic constants in VASP, 6 runs (99 to 102 atoms): 985 to 1,705 s each on 16 vCPUs (AMD EPYC).", "HSE06 levels in VASP, 4 runs (99 to 102 atoms): 305 to 394 s each on 16 vCPUs (AMD EPYC).", "r²SCAN optical spectrum in VASP, 4 runs (99 to 102 atoms): 831 to 2,528 s each on 16 vCPUs (AMD EPYC, Intel Xeon)."]}